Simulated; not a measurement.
{"formula": "Au5Ga2Al2", "space_group": "P-1", "property": "optical response and colour of a metal", "method": {"name": "r²SCAN", "program": "dft", "known_error": "In our tests on 21 metals, its reflectance near 633 nm missed the measured one by 4 percentage points in the median, but by 19 to 28 in copper, TiN and AuAl₂, and in an earlier test by 38 in VN."}, "notes": ["The spectrum is that of independent particles, without local fields or spin–orbit coupling. The free electrons' damping isn't calculated, but taken as 0.1 eV. The transitions between bands are smeared by 0.1 eV, and their lifetimes, which would smooth peaks and dips, are left out.", "A reflectance is a flat surface's at normal incidence, and the colour is that of its mirror reflection in daylight. They and ε are means over polarisations. The film is free-standing and has that mean ε, and the sunlight is AM1.5G. The sphere is far smaller than the wavelength, and a value for a range is a mean over photon energy.", "r²SCAN puts the filled d bands of Au too high, so any transitions from them begin too low, in a true metal by some tenths of an eV.", "The lowest plasmon is taken as the first energy at which ε₁ rises through zero with an ε₂ under 2, or under 5 if that zero is sharp. The strongest peak of energy loss can lie far higher. Over 8 eV ε₁ often grazes zero, so the plasmon can be many eV wide, and another zero could have counted. Its energy hasn't been tested against measurement."], "structure": {"cell": {"a": 4.492, "b": 5.162, "c": 7.11, "alpha": 79.41, "beta": 77.56, "gamma": 85.32}, "sites": [["Au", "1a", 0, 0, 0], ["Au", "2i", 0.3071, 0.7794, 0.5465], ["Au", "2i", 0.4933, 0.6693, 0.1419], ["Ga", "2i", 0.2577, 0.2061, 0.2363], ["Al", "2i", 0.0956, 0.3013, 0.6551]], "relaxed_in": "r²SCAN", "starting_structure": "a calculated one from the Alexandria database"}, "values": {"unscreened_plasma_energy_of_free_electrons_eV": 5.71, "least_unscreened_plasma_energy_over_polarisations_eV": 5.19, "polarisation_of_plasmon_and_onset": "in the direction in which the crystal conducts best", "lowest_plasmon_eV": 12.56, "interband_onset_eV": null, "reflectance_percent": {"450 nm": 67, "550 nm": 67, "633 nm": 68, "650 nm": 68}, "permittivity_at_633_nm": {"ε1": -12, "ε2": 25}, "interband_ε2": {"0.5 eV": 84, "0.75 eV": 70, "1 eV": 50, "1.25 eV": 36, "1.5 eV": 31, "2 eV": 24, "3 eV": 13, "5 eV": 4.6}, "plasmonic_quality_−ε1/ε2_at_633_nm": 0.47, "colour_CIELAB": {"L*": 86, "a*": 0, "b*": 0, "C*": 0}, "sunlight_absorbed_by_an_opaque_piece_percent": 29, "daylight_through_a_10_nm_film_percent": 18, "width_of_hyperbolic_range_eV": 0.0, "absorption_of_a_small_sphere_in_water_um2_per_um3": {"400 to 700 nm": 12, "700 to 1350 nm": 3.6}, "mean_interband_ε2_from_800_to_2500_nm": 52}, "ground_state": {"method": "r²SCAN", "program": "dft", "energy_above_hull_meV_per_atom": 67, "magnetic_order": "none"}, "notes_on_the_results": {"notes": ["The free electrons' plasma energy is 5.71 eV (6.4 at 34° from a, 5.5 at 36° from c and 5.2 at 31° from b). The plasmon is given for light polarised in the direction in which the crystal conducts best. With the transitions between bands, the lowest plasmon lies at 12.56 eV, where that polarisation's ε₁ rises through zero and ε₂, with the free electrons' part, is 1.7.", "For light polarised in the direction in which the crystal conducts best, the ε₂ of the transitions between bands is already over 1 at 0.3 eV, the lowest energy that is looked at, so no onset is given. A clear window, in which it stays under 1 just above the plasmon, is looked for only where the plasmon lies under 5 eV.", "At 633 nm, by axis, ε is −20 + 24i at 44° from b, −16 + 26i nearly perpendicular to the ab plane and 0.00 + 26i at 39° from a. Depending on the polarisation, the reflectance runs from 58 to 74%, a contrast of 16 points.", "The absorption of a small sphere of it in water has no strong, clear peak between 0.5 and 5 eV, but rises to 112 μm² per μm³ by 5 eV. The sphere's plasmon needs ε₁ near −3.5 and a small ε₂.", "From 1.69 eV to 1.95 eV, ε₁ is negative for one polarisation and positive for another. But to count as hyperbolic it has to be larger in size than ε₂ in both, and no such range is 0.05 eV wide. Within that stretch it comes nearest at 1.80 eV, where ε is −22 + 29i at 47° from b and 0.91 + 26i at 42° from a."]}, "run_times": {"this_property": ["r²SCAN single point with independent-particle optics (9 atoms, 400 k-points, 200-point k-mesh for the optics, 112 bands, k·p interpolation between the k-points): 45 s on 16 vCPUs (AMD EPYC)."]}}